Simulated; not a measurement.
{"formula": "Pd2HfGa", "space_group": "Fm-3m", "property": "relaxed structure and ground state", "method": {"name": "B3LYP", "program": "dft", "in_general": "The crystal is relaxed with density functional theory in a plane-wave PAW code, using B3LYP, a hybrid functional that was fitted to molecules, with a fifth of exact exchange, with spin. DFT starts from a learned potential's guess (PET-MAD or PET-OMat) where that lies near the starting structure, and from the starting structure too where the guess goes far. A few collinear magnetic orders are tried wherever a moment survives, and the relaxation keeps the starting symmetry unless such an order lowers it. All this is at 0 K, for perfectly ordered crystals, without zero-point energy, spin–orbit coupling, a Hubbard U or long-range dispersion forces. Here r²SCAN relaxes each crystal first and searches its magnetic orders. B3LYP then relaxes it again on a coarser k-mesh, and its energy is corrected to the usual mesh by the change that r²SCAN shows between the two. In HSE06, where we tested it, that leaves an error of about 2 meV per atom in an insulator, and up to 20 in a metal. Where both functionals give a crystal no moments and a gap of over 0.15 eV, and r²SCAN shows that the coarser mesh displaces its structure, that is corrected in the same way."}, "notes": ["B3LYP began from r²SCAN's result, and ran on a coarser k-mesh. Its energy is corrected to the usual mesh by the change that r²SCAN shows between the two, which in a metal leaves it uncertain by 5 to 20 meV per atom."], "values": {"volume_Å3_per_atom": 16.94, "density_g_per_cm3": 11.3, "formation_energy_eV_per_atom": -0.78, "band_gap_eV": 0.0, "magnetic_order": "none"}, "structure": {"cell": {"a": 6.472}, "sites": [["Pd", "8c", 0.25, 0.25, 0.25], ["Hf", "4a", 0, 0, 0], ["Ga", "4b", 0.5, 0.5, 0.5]], "relaxed_in": "B3LYP", "starting_structure": "a calculated one from the Alexandria database", "before_relaxation": {"space_group": "Fm-3m", "cell": {"a": 6.421}, "sites": [["Pd", "8c", 0.25, 0.25, 0.25], ["Hf", "4a", 0, 0, 0], ["Ga", "4b", 0.5, 0.5, 0.5]]}}, "notes_on_the_results": {"notes": ["Relaxed Pd₂HfGa: space group Fm-3m, 4 atoms in the primitive cell, 16.94 Å³ per atom, 11.30 g/cm³", "Neighbours: Pd has 4 Ga at 2.80 Å, 4 Hf at 2.80 Å and 6 Pd at 3.24 Å. Hf has 8 Pd at 2.80 Å and 6 Ga at 3.24 Å. Ga has 8 Pd at 2.80 Å and 6 Hf at 3.24 Å.", "Formation energy: −0.780 eV per atom, from fcc Pd (space group Fm-3m, ferromagnetic in the lowest state that our search found in B3LYP, unlike the real metal), hcp Hf (space group P6_3/mmc) and α-Ga (space group Cmce).", "Magnetism: no moments. No lower state with moments came from a search in r²SCAN, or from a start with high spins in B3LYP.", "r²SCAN had relaxed the crystal to 16.20 Å³ per atom.", "Band gap (B3LYP): none, so it is a metal."]}, "run_times": {"this_calculation": ["The learned potential PET-MAD, first guess at the structure, which DFT may not use (4 atoms): 13 s on 4 vCPUs (Intel Xeon).", "r²SCAN single point, 6 runs (4 atoms): from 5 s (8×8×8 k-mesh, spin-polarised, light settings) to 13 s (15×15×15 k-mesh) on 4 vCPUs (Intel Xeon), summing to 44 s.", "r²SCAN relaxation, 2 runs (4 atoms, 4 steps): 8 s (8×8×8 k-mesh) and 17 s (15×15×15 k-mesh) on 4 vCPUs (Intel Xeon).", "B3LYP single point, 3 runs (4 atoms, 7×7×7 k-mesh): from 57 s to 79 s (both of those: spin-polarised) on 16 vCPUs (Intel Xeon), summing to 3.4 min.", "B3LYP relaxation (4 atoms, 7×7×7 k-mesh, 5 steps): 2.4 min on 16 vCPUs (AMD EPYC).", "Together these used 98 vCPU-minutes."]}}